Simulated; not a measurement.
{"formula": "LaP5O14", "space_group": "P2_1/c", "property": "lattice thermal conductivity", "of": {"temperature_K": 300}, "method": {"name": "the phonons' Boltzmann equation with three-phonon, four-phonon and isotope scattering, and wave-like tunnelling between branches, on forces from r²SCAN", "program": "The DFT code, and phono3py 4.13, with our own scripts for the force constants, the four-phonon rates and the isotopes' scattering", "known_error": "In our test of r²SCAN near 300 K on 44 crystals that are bonded in three dimensions, it lay typically 13% above single crystals' measured values and 50% above polycrystals', and one in ten was off by a factor of 2. Our first tests had four-phonon rates from the quartic constants alone. With this record's method, on r²SCAN's or r²SCAN+rVV10's forces from the DFT code, 68 crystals' conductivities near 300 K lay a median of 12% above their measured values, and missed them by a factor of 1.3 on average. Most of those have no molecular ion."}, "notes": ["The crystal is taken as perfectly ordered, and any mixing of its elements on one kind of site, as in a solid solution, would usually lower the conductivity, and greatly if their masses differ widely.", "The conductivity is a mean over directions, for the perfect lattice as it is at 0 K, whether or not that survives to this temperature.", "The force constants were fitted to the forces in 70 randomly displaced supercells, with Born charges found by perturbation theory with r²SCAN.", "The strongest bonds set the cubic forces' share, which says little of a loosely held atom.", "The carriers' medians are weighted by the heat that each mode carries, and that of the free path needn't be the product of the other two. These medians follow whichever modes still carry the heat, so more scattering can raise them.", "The carriers' speed along a direction is only its part that way, and the figures that name no direction are of the mean.", "Branches are counted from the lowest at each wavevector.", "The phonons' mesh has 45 wavevectors, and a listed mode's share of the heat is that of all its equivalent wavevectors together. The modes nearest Γ also stand for the longer waves that the mesh misses, so their shares, and those of the lowest frequencies, depend on the mesh.", "Tunnelling between branches is in the conductivity, and is left out of the shares of the heat and of the medians.", "An element's sites are numbered in the order in which the structure lists them.", "Wavevectors q are in the reciprocal axes of the conventional cell.", "The remaining notes are on the crystal's structure and ground state.", "The gap in r²SCAN is typically 20 to 30% too narrow, by our tests."], "structure": {"cell": {"a": 8.828, "b": 9.157, "c": 13.162, "beta": 90.67}, "sites": [["La", "4e", 0.2233, 0.1896, 0.0016], ["P", "4e", 0.0102, 0.5081, 0.7071], ["P", "4e", 0.1874, 0.7485, 0.4996], ["P", "4e", 0.2528, 0.5481, 0.1639], ["P", "4e", 0.2767, 0.5521, 0.8376], ["P", "4e", 0.4919, 0.0025, 0.8226], ["O", "4e", 0.0351, 0.6844, 0.992], ["O", "4e", 0.0824, 0.1187, 0.8466], ["O", "4e", 0.0866, 0.1125, 0.1539], ["O", "4e", 0.0882, 0.5665, 0.2043], ["O", "4e", 0.1328, 0.5989, 0.7741], ["O", "4e", 0.211, 0.589, 0.498], ["O", "4e", 0.27, 0.0935, 0.3831], ["O", "4e", 0.2747, 0.6915, 0.1007], ["O", "4e", 0.2824, 0.0877, 0.6087], ["O", "4e", 0.2971, 0.682, 0.9139], ["O", "4e", 0.3605, 0.5793, 0.2563], ["O", "4e", 0.4144, 0.582, 0.767], ["O", "4e", 0.4171, 0.1143, 0.1295], ["O", "4e", 0.4236, 0.1207, 0.883]], "relaxed_in": "r²SCAN", "starting_structure": "a calculated one from the Materials Project"}, "values": {"conductivity_W_per_m_K": 1.3, "conductivity_by_axis_W_per_m_K": {"a": 1.9, "b": 0.64, "c": 1.3}, "isotopically_pure_conductivity_W_per_m_K": 1.3, "conductivity_in_100_nm_grains_W_per_m_K": 1.2, "conductivity_by_axis_within_one_100_nm_grain_W_per_m_K": {"a": 1.7, "b": 0.61, "c": 1.2}, "frequency_below_which_heat_is_carried_in_100_nm_grains_cm-1": {"50%": 75, "90%": 457}, "percent_of_heat_by_the_lowest_three_branches_in_100_nm_grains": 40, "lattice_thermal_diffusivity_mm2_per_s": 0.66, "isochoric_heat_capacity_MJ_per_m3_K": 1.94, "heat_carriers": {"median_free_path_nm": 3.7, "median_speed_km_per_s": 2.2, "median_lifetime_ps": 2.2, "percent_of_heat_capacity_that_carries_half_the_heat": 1.5}, "heat_carriers_along_the_best_direction": {"median_speed_km_per_s": 2.1, "median_lifetime_ps": 1.9, "percent_of_heat_capacity_that_carries_half_the_heat": 1.2}, "heat_carriers_along_the_worst_direction": {"median_speed_km_per_s": 1.1, "median_lifetime_ps": 2.3, "percent_of_heat_capacity_that_carries_half_the_heat": 0.5}, "frequency_below_which_heat_is_carried_cm-1": {"50%": 60, "90%": 436}, "percent_of_heat_by_frequency_cm-1": {"0 to 100": 63, "100 to 200": 9, "200 to 300": 13, "300 to 400": 4, "400 to 500": 5, "500 to 600": 2, "over 600": 4}, "percent_of_heat_by_branch": {"1": 18, "2": 23, "3": 6, "4": 2, "5": 1, "6": 2, "7 to 240": 48}, "modes_that_carry_the_most_heat": [{"branch": 2, "at": "q = (1/5, 0, 0)", "equivalent_wavevectors": 2, "frequency_cm-1": 28, "speed_km_per_s": 3.8, "lifetime_ps": 16, "percent_of_heat": 6.5}, {"branch": 1, "at": "q = (1/5, 0, 0)", "equivalent_wavevectors": 2, "frequency_cm-1": 21, "speed_km_per_s": 2.7, "lifetime_ps": 24, "percent_of_heat": 4.9}, {"branch": 1, "at": "q = (0, 0, 1/3)", "equivalent_wavevectors": 2, "frequency_cm-1": 25, "speed_km_per_s": 3.0, "lifetime_ps": 13, "percent_of_heat": 4.4}, {"branch": 2, "at": "q = (0, 1/3, 0)", "equivalent_wavevectors": 2, "frequency_cm-1": 33, "speed_km_per_s": 2.5, "lifetime_ps": 9.8, "percent_of_heat": 3.4}, {"branch": 3, "at": "q = (1/5, 0, 0)", "equivalent_wavevectors": 2, "frequency_cm-1": 40, "speed_km_per_s": 4.5, "lifetime_ps": 5.4, "percent_of_heat": 3.2}, {"branch": 2, "at": "q = (1/5, 0, −1/3)", "equivalent_wavevectors": 2, "frequency_cm-1": 37, "speed_km_per_s": 2.9, "lifetime_ps": 12, "percent_of_heat": 3.1}, {"branch": 2, "at": "q = (0, 0, 1/3)", "equivalent_wavevectors": 2, "frequency_cm-1": 29, "speed_km_per_s": 2.9, "lifetime_ps": 8.0, "percent_of_heat": 2.5}, {"branch": 1, "at": "q = (1/5, 0, −1/3)", "equivalent_wavevectors": 2, "frequency_cm-1": 33, "speed_km_per_s": 2.9, "lifetime_ps": 9.1, "percent_of_heat": 2.4}], "heat_capacity_weighted_anharmonic_linewidth_percent_of_frequency": 2.3, "cubic_forces_at_classical_thermal_displacements_percent_of_harmonic": 13, "four_phonon_percent_of_heat_carrying_phonons_scattering": 9, "tunnelling_percent_of_conductivity": 38}, "ground_state": {"method": "r²SCAN", "program": "dft", "energy_above_hull_meV_per_atom": 0, "magnetic_order": "none"}, "notes_on_the_results": {"notes": ["The isotopes' scattering is by Tamura's formula, with each atom's density of modes from our own sum over 4,166 wavevectors, in place of phono3py's widths.", "The four-phonon rates are our own sum of the golden rule. Beside the quartic constants, their amplitude has the cubic ones in second order, which cancel much of the quartic term where stiff bonds swing.", "Resonances, which the three-phonon rates already count, are subtracted from the four-phonon ones, and a rate that then falls below zero is set to zero.", "The conductivity may not be converged, since the mesh of phonons has only 45 wavevectors.", "The conductivity would be 7% higher without four-phonon scattering, and unchanged in the relaxation-time approximation.", "Our own correction for the longest sound waves, which phono3py's mesh samples poorly, gives 8% of the conductivity.", "The grains' walls are taken to scatter every phonon. The conductivity in grains includes 0.49 W/(m K) of tunnelling, which was calculated again with the walls' scattering added to the modes' widths. The values by axis within one grain include tunnelling.", "Tunnelling isn't calculated again for the mean values without four-phonon scattering and with one isotope of each element, but is held at 0.49 W/(m K).", "By the fitted force constants, the lowest optical mode at Γ is 53 cm⁻¹, with 76% of its kinetic energy on O (16% on O4 and 12% on O5), 14% on P and 10% on La; and the lowest mode of the waves that double the cell, at q = (0, 1/2, 0), is 35 cm⁻¹, with 71% of its kinetic energy on O (10% on O6) and 23% on P. Under 40 cm⁻¹ the fit can be off by tens of cm⁻¹, and can hide a weak instability. A mode can be low because its atoms are heavy, so these shares needn't show which atom is held most loosely.", "A separate calculation of its harmonic spectrum, by frozen waves, found no imaginary mode at its own wavevectors."]}, "run_times": {"this_property": ["Drawing of randomly displaced supercells: 27 s on 4 vCPUs (AMD EPYC).", "r²SCAN single point, 74 runs: from 12 s (240 atoms, 1 k-point) to 4.8 min (400 atoms, 4 k-points) on 16 vCPUs, summing to 88 min.", "r²SCAN DFPT permittivity and Born charges with their ground state (80 atoms, 12 k-points, further k-points of its own for the field's response): 2.1 min on 16 vCPUs (Intel Xeon).", "phono3py and our own script, phonon Boltzmann transport with three-phonon scattering and randomly sampled four-phonon processes, after a fit of force constants to given forces (80 atoms, 45 three-phonon q-points): 50 min on 32 vCPUs (AMD EPYC).", "Together these used 51 vCPU-hours."]}}